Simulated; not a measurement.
{"subject": "Segregation of W in place of Sc to the coincidence interface of Al3Sc(111) with N-terminated WC-type TaN(0001)", "series": ["Guests in place of Sc at the coincidence interface of Al3Sc(111) with N-terminated WC-type TaN(0001), in which the guest changes", "W in place of Sc at the interfaces of Al3Sc (L12), in which the other material or the faces that meet changes"], "method": "Plane-wave PAW r²SCAN, at a cutoff of 510 eV, with no spin–orbit coupling, zero-point energy or entropy. The periodic cell has 156 sites and one guest for every 0.87 nm² of the interface, 10.0 Å from its images. Its size is fixed, and its second interface, whose atoms are held, is 13.1 Å away across the Al3Sc. The learned potential PET-MAD proposed forms at the interface from 24 starts. r²SCAN relaxed 2 of those forms, mostly the likeliest to be lowest. The perfect crystal, in a cell of 108 sites, was searched likewise. Throughout, the perfect crystal included, the guest replaces one Sc atom. It may prefer another sort of site, which isn't compared here. A guest beside a vacancy wasn't tried, and a large one may lie lower there. Nor was it tried on the sites of the TaN or inside that, where it may lie lower. Relaxations ran to 0.015 eV/Å, looser than the program's default, on 4 k-points with a Gaussian smearing of 0.25 eV. Each energy is a single point on 28 k-points, at a smearing of 0.15 eV, with a search for lower electronic states, extrapolated to no smearing. In those the program solves a few k-points and interpolates to the rest, which isn't its default, and the search's trials take a coarser mesh. The other cells' meshes are about as dense. The other methods are such single points on r²SCAN's lowest structures, scaled to their own volume of Al3Sc: PBEsol (480 eV, lengths × 0.9961) and RPBE (480 eV, lengths × 1.0128). Neighbours are an element's atoms up to 1.25 times as far as its nearest. A Bader charge is left out where the program warned that the basins are ill-defined. A segregation energy is a form's energy less that of the guest's lowest form in the perfect crystal, so a negative one means that the interface binds it. Whether the guest would dissolve or precipitate isn't tested.", "known_errors": "In our tests on 6 cases at interfaces, twice the area moved the lowest segregation energy by 0.04 eV on average (8% of the mean size, and at most 0.11 eV), and the change in the work of separation by 0.07 eV on average (8% of the mean size, and at most 0.18 eV). Harder searches on other potentials found a form over 0.05 eV lower, in the bulk or at the interface, in none of 20 random cases, and on the faces in 4 of 20. None of those tests had a compound wire or SiO2. ", "lab_check": "Too few measurements could be compared to pass or fail our segregation energies at interfaces. Against the only one, a loosely measured enthalpy at Al's interface with Al₂O₃, r²SCAN bound the guest too weakly, by 57% of the measured size.", "clean_interface": {"method": "r²SCAN", "surface_cells_of_wire_and_partner": [1, 4], "angle_between_their_shortest_lattice_vectors_deg": 0.0, "wire_strain_percent": 0, "partner_principal_strains_percent": [-1.6, -1.6], "wire_thickness_A": 13.1, "partner_thickness_A": 9.9, "wire_atoms_in_a_full_layer": 12, "wire_atoms_added_at_the_interface": 0, "wires_outer_layers": [{"atoms": 12, "spacing_from_the_partners_first_layer_A": 1.2}], "pairs_across_the_interface": {"Al-N": {"shortest_A": 2.01, "within_2.3_A": {"pairs_per_nm2": 31.1, "mean_A": 2.02}}, "Al-Ta": {"shortest_A": 3.06, "within_3.49_A": {"pairs_per_nm2": 31.1, "mean_A": 3.08}}, "Sc-N": {"shortest_A": 2.17, "within_2.89_A": {"pairs_per_nm2": 10.4, "mean_A": 2.17}}, "Sc-Ta": {"shortest_A": 3.2, "within_4.08_A": {"pairs_per_nm2": 10.4, "mean_A": 3.2}}}, "work_of_separation_J_m2": 5.52, "work_of_parting_one_layer_within_the_wire_J_m2": 2.63, "found_by": "learned potentials' searches over translations and the number of the wire's formula units, with the lowest forms relaxed in r²SCAN. The orientation and termination were chosen, and the interface was kept sharp."}, "in_the_perfect_crystal": [{"form": "in place of Sc", "r²SCAN": {"site_without_the_guest": {"neighbours": "12 Al at a mean 2.89 Å", "Voronoi_volume_A3": 17.1}, "guest_to_neighbours_A": {"Al": [2.84, 2.84, 2.84, 2.84, 2.84, 2.84, 2.84, 2.84, 2.84, 2.84, 2.84, 2.84]}, "guest_Voronoi_volume_A3": 16.2, "largest_move_of_the_host_A": 0.05, "guest_Bader_charge_e": -2.5}}], "at_the_interface": [{"form": "in place of Sc, 3.0 Å from the plane (the roomiest site)", "such_places_per_nm2": 3.46, "r²SCAN": {"site_without_the_guest": {"neighbours": "12 Al at a mean 2.90 Å and 6 N at a mean 4.41 Å", "Voronoi_volume_A3": 17.2}, "guest_to_neighbours_A": {"Al": [2.77, 2.77, 2.77, 2.82, 2.82, 2.83, 2.83, 2.83, 2.83, 2.94, 2.94, 2.94]}, "guest_Voronoi_volume_A3": 16.2, "largest_move_of_the_host_A": 0.08, "guest_Bader_charge_e": -2.69, "segregation_energy_eV": -0.43}}, {"form": "in place of Sc, 0.7 Å from the plane (the tightest site)", "such_places_per_nm2": 3.46, "r²SCAN": {"site_without_the_guest": {"neighbours": "3 N at a mean 2.17 Å and 9 Al at a mean 2.86 Å", "Voronoi_volume_A3": 13.4}, "guest_to_neighbours_A": {"N": [2.27, 2.27, 2.28], "Al": [2.64, 2.65, 2.65, 2.83, 2.83, 2.83, 2.84, 2.84, 2.84]}, "guest_Voronoi_volume_A3": 13.0, "largest_move_of_the_host_A": 0.08, "segregation_energy_eV": 0.62}}], "lowest_form": {"segregation_energy_eV": {"r²SCAN": -0.43, "PBEsol": -0.42, "RPBE": -0.37}, "agreement": "The methods agree on the sign. In r²SCAN, PBEsol and RPBE the interface binds the guest. They span 0.06 eV, or 14% of the largest."}, "cohesion": {"method": "The cell is parted between its two materials by 13 Å of vacuum, with a dipole correction, and relaxed. The change in the work of separation is the guest's energy on the faces less that in its lowest form at the interface (Rice and Wang's measure), so a positive one strengthens it and a negative one embrittles it. This is ideal brittle parting, with no plasticity, and it matters only as far as the guest gathers there. r²SCAN relaxed 2 of the potential's forms on the faces. The two materials stay joined at the cell's second interface.", "lab_check": "This sort missed its lab check, of the sign of a guest's effect on adhesion. With the guest in the lowest form that counted on either face, r²SCAN (in some cases r²SCAN+rVV10) had the right sign in 12 of 13 cases where it lowers a measured adhesion, and in 6 of 11 where it raises one (3 of 11 before we found values on oxides' faces unsound, and stopped counting them). With the guest kept on the wire's face those were 9 of 13 and 9 of 11. Most of the measurements are loose, and a bare face can be far more reactive than a real one.", "doubts": ["Some of these results are doubtful; see the notes after them."], "with_the_guest_on_the_face_of_the_wire": {"form": "in place of Sc, 0.5 Å beneath the outermost plane of the face of Al3Sc, though open to the vacuum", "r²SCAN": {"site_without_the_guest": {"neighbours": "9 Al at a mean 2.88 Å"}, "guest_off_that_site_A": 0.32, "guest_to_neighbours_A": {"Al": [2.61, 2.62, 2.62, 2.84, 2.84, 2.84, 2.84, 2.85, 2.85]}, "largest_move_of_the_host_A": 0.1, "guest_Bader_charge_e": -2.58, "change_in_work_function_eV": -0.01, "segregation_energy_eV": -1.19}, "change_in_work_of_separation_eV_per_guest": {"r²SCAN": -0.76, "PBEsol": -0.68, "RPBE": -0.62}, "at_this_coverage": {"r²SCAN": {"J_m2": -0.14, "percent_of_the_clean_work": -2.5}}, "agreement": "The methods agree on the sign. In r²SCAN, PBEsol and RPBE it lowers the work of this parting, which may not be the easiest. They span 0.14 eV, or 18% of the largest."}, "with_the_guest_on_the_face_of_the_other_material": "No form there counted, so there's no value, though that parting may be the easier one.", "notes_on_the_results": {"doubts": ["The clean Al3Sc parts more easily within itself, so this isn't where the joint would break, and its own atoms may also gain by staying on the other face.", "So its faces are metastable, and the value of a guest that disturbs them is unsure by up to about 1.4 eV."]}}, "structure": {"about": "The lowest form at the interface, relaxed in r²SCAN, in Å, from the guest outwards. The interface is normal to z.", "cell": [[8.669, 5.005, 0.0], [-8.669, 5.005, 0.0], [-2.89, 1.668, 22.965]], "atoms": "W 0.00 0.00 0.00; Al -1.42 -0.82 -2.23; Al 1.43 -0.82 -2.23; Al 0.00 1.65 -2.23; Al -1.39 -2.45 0.12; Al 1.39 -2.45 0.12; Al -2.82 0.03 0.12; Al 2.82 0.02 0.12; Al 1.43 2.44 0.12; Al -1.43 2.44 0.13; Al 0.00 -1.64 2.44; Al -1.42 0.83 2.44; Al 1.42 0.83 2.44; N -1.40 -0.80 3.63; N 1.40 -0.80 3.63; N 0.00 1.63 3.63; Sc 0.00 -3.35 -2.24; Sc -2.90 1.68 -2.24; Sc 2.90 1.68 -2.24; Sc -2.90 -1.67 2.35; Sc 2.91 -1.67 2.35; Sc 0.00 3.36 2.35; N 0.00 -3.34 3.60; N -2.89 1.68 3.60; N 2.90 1.68 3.60; Al -1.43 0.83 -4.63; Al 0.00 -1.65 -4.63; Al 1.44 0.83 -4.63; Al -2.89 -3.33 -2.27; Al 2.89 -3.33 -2.27; Al -4.33 -0.83 -2.27; Al 4.33 -0.83 -2.27; Al 1.44 4.17 -2.27; Al 0.00 -4.99 0.11; Al -4.32 2.50 0.11; Al 4.33 2.50 0.10; Ta 0.00 0.01 5.07; Al -4.35 0.81 2.49; Al -2.87 3.37 2.49; Al 4.36 0.81 2.49; Sc -2.88 -1.66 -4.63; Sc 2.88 -1.66 -4.63; Sc 0.00 3.33 -4.63; N -4.37 -0.81 3.68; N 4.37 -0.81 3.69; N -1.48 4.20 3.69; Sc -5.78 0.00 0.07; Sc 5.78 0.00 0.07; Ta -1.44 -2.50 5.06; Ta 1.44 -2.50 5.06; Ta -2.89 0.00 5.06; Ta 2.89 0.00 5.06; Ta -1.44 2.51 5.06; Ta 1.44 2.51 5.06; Al 1.45 -4.17 -4.65; Al 4.34 0.84 -4.65; Al -4.34 0.84 -4.65; Al -5.79 -1.63 2.49; N 1.45 -0.83 6.52; N -1.45 -0.83 6.52; N 0.00 1.68 6.52; N -5.78 1.63 3.68; N 5.78 1.63 3.69; Sc 0.00 0.00 -7.09; Ta -4.33 -2.49 5.07; Ta -4.34 2.51 5.07; N 0.00 -3.33 6.52; N -2.89 1.67 6.52; N 2.89 1.67 6.52; Al 1.47 -2.49 -6.98; Al 2.89 -0.02 -6.98; Al -1.47 -2.49 -6.98; Al -2.89 -0.02 -6.98; Al -1.43 2.52 -6.98; Al 1.42 2.52 -6.98; Al 5.78 -1.65 -4.65; Al -5.78 -1.66 -4.65; Al 7.23 -0.84 -2.27; Al 7.19 0.84 2.49; Al -7.19 0.84 2.49; Ta -5.78 0.01 5.09; Ta 5.78 0.00 5.09; N -2.89 -3.33 6.53; N -4.33 -0.83 6.53; N 4.33 -0.83 6.53; N -1.44 4.17 6.53; N 1.44 4.17 6.53; Ta 0.00 0.00 7.97; N -7.19 -0.81 3.68; Ta 1.44 -2.50 7.97; Ta -1.44 -2.50 7.97; Ta 2.89 0.00 7.97; Ta -2.89 0.00 7.97; Ta 1.44 2.51 7.97; Ta -1.44 2.51 7.97; Al -4.31 -2.48 -6.98; Al 4.31 -2.48 -6.99; Al 7.22 0.83 -4.65; N -5.78 1.68 6.53; Sc -5.78 0.00 -7.10; Sc 5.78 0.00 -7.10; Ta -4.33 -2.50 7.97; Ta -4.33 2.51 7.97; N 1.45 -0.83 9.42; N -1.45 -0.83 9.42; N 0.00 1.68 9.42; Al 1.42 -0.81 -9.52; Al -1.42 -0.81 -9.52; Al 0.00 1.64 -9.52; Ta -5.78 0.00 7.98; Ta 5.78 0.00 7.98; Sc 0.00 -3.33 -9.28; Sc 2.89 1.67 -9.28; Sc -2.89 1.67 -9.28; N 0.00 -3.33 9.42; N 2.89 1.67 9.42; N -2.89 1.67 9.42; Ta -8.67 0.00 5.07; N -2.89 -3.33 9.42; N 4.33 -0.83 9.42; N -4.33 -0.83 9.42; N -1.44 4.17 9.42; Al 2.89 -3.36 -9.52; Al 4.36 -0.81 -9.52; Al -4.36 -0.81 -9.52; N 0.00 0.00 -10.72; Ta 0.00 0.00 10.87; N 1.49 -2.47 -10.65; N -1.49 -2.47 -10.65; N 2.89 -0.05 -10.65; N -2.89 -0.05 -10.65; N 1.40 2.53 -10.65; N -1.40 2.53 -10.65; Al 8.67 -0.02 -6.99; N -5.78 1.68 9.42; Ta 1.45 -2.50 10.88; Ta -1.45 -2.50 10.88; Ta 2.89 0.00 10.88; Ta -2.89 0.00 10.88; Al 5.78 1.64 -9.52; Ta -1.44 2.51 10.88; Ta 1.44 2.51 10.88; N -4.29 -2.47 -10.65; N 4.29 -2.47 -10.65; Ta -8.67 0.00 7.97; N -7.23 -0.83 9.42; Al 7.20 -0.81 -9.52; Al -7.20 -0.81 -9.52; Ta -4.33 -2.50 10.88; Ta 0.00 5.00 10.88; Ta -4.34 2.51 10.88; N 5.78 0.00 -10.72; N -5.78 0.00 -10.72; Ta 5.78 0.00 10.87; Ta -5.78 0.00 10.87; N 8.67 -0.05 -10.65"}, "run_times": ["relaxations with the learned potential PET-MAD, which propose the guest's sites, 3 runs (108 to 156 atoms): 72 to 117 s each on 16 vCPUs (AMD EPYC).", "r²SCAN relaxation, 10 runs (108 to 156 atoms): 79 to 880 s each on 8 vCPUs (AMD EPYC, AMD EPYC 9755, Intel Xeon, Intel Xeon 6975P-C, Intel Xeon Platinum 8259CL).", "r²SCAN single point, with a search for lower electronic states, in the DFT code, 2 runs (108 atoms): 305 to 355 s each on 8 vCPUs (AMD EPYC).", "PBEsol stresses of the perfect crystal, for its lattice, in the DFT code (4 atoms): 5 s on 16 vCPUs (AMD EPYC).", "PBEsol single point, with a search for lower electronic states, in the DFT code, 2 runs (108 atoms): 95 to 137 s each on 8 vCPUs (AMD EPYC).", "RPBE stresses of the perfect crystal, for its lattice, in the DFT code (4 atoms): 5 s on 16 vCPUs (AMD EPYC).", "RPBE single point, with a search for lower electronic states, in the DFT code, 2 runs (108 atoms): 166 to 195 s each on 8 vCPUs (AMD EPYC, Intel Xeon).", "r²SCAN single point, with a search for lower electronic states, in the DFT code (156 atoms): 1,086 s on 16 vCPUs (AMD EPYC).", "r²SCAN single point, with a search for lower electronic states, in the DFT code, 4 runs (156 atoms): 51 to 204 s each on one H100.", "PBEsol single point, with a search for lower electronic states, in the DFT code, 3 runs (156 atoms): 24 to 52 s each on one H100.", "PBEsol single point, with a search for lower electronic states, in the DFT code, 2 runs (156 atoms): 28 to 46 s each on one H200.", "RPBE single point, with a search for lower electronic states, in the DFT code, 3 runs (156 atoms): 24 to 120 s each on one H100.", "RPBE single point, with a search for lower electronic states, in the DFT code, 2 runs (156 atoms): 23 to 92 s each on one H200.", "r²SCAN single point, with a search for lower electronic states, in the DFT code (156 atoms): 187 s on one H200."]}